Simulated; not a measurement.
{"formula": "CuZn2(AsO4)2", "space_group": "P-1", "property": "shifts of the vibrations at Γ with pressure", "method": {"name": "harmonic modes at Γ, from force constants by displacements in r²SCAN, in cells with 2% less and more volume, with the shape and atoms relaxed, in the same magnetic order", "program": "The DFT code, with our own scripts for the modes and their slopes", "known_error": "We haven't tested a magnet's slopes against measurement, but in 14 insulators without moments, half of 62 measured slopes, all under 10 cm⁻¹ per GPa, were met within 0.4."}, "notes": ["A Grüneisen parameter is −d ln ν/d ln V, and a slope is that times the frequency over the bulk modulus, both at zero pressure and 0 K.", "In our tests, two codes' Grüneisen parameters differed by up to 0.15 for lines above 170 cm⁻¹, and mostly by up to 0.4 for those from 90 to 150, and none under 90 was compared. For a line near 90 cm⁻¹ that pressure softens fast, they were −5.9 and −4.4.", "Polar modes are taken at their transverse frequencies.", "The cell's angles change too, so the axes' changes needn't add up to the volume's.", "The remaining notes are on the crystal's structure and ground state.", "r²SCAN can choose the wrong magnetic order, or give one to a crystal that really has none."], "caution": "The crystal's structure or ground state is in some doubt; see the notes after the results.", "values": {"highest_mode_slope_cm-1_per_GPa": 3.1, "highest_mode_gruneisen_parameter": 0.27, "least_gruneisen_parameter_of_modes_from_50_cm-1": -0.4, "modes": [{"frequency_cm-1": 96, "symmetry": "Ag", "allowed_in": "Raman", "gruneisen_parameter": -0.2, "slope_cm-1_per_GPa": -0.3, "kinetic_energy_and_motion": "Zn 41%, O 36%, As 23%"}, {"frequency_cm-1": 110, "symmetry": "Ag", "allowed_in": "Raman", "gruneisen_parameter": 0.4, "slope_cm-1_per_GPa": 0.6, "kinetic_energy_and_motion": "Zn 68%, As 20%"}, {"frequency_cm-1": 110, "symmetry": "Au", "allowed_in": "infrared", "gruneisen_parameter": -0.4, "slope_cm-1_per_GPa": -0.6, "kinetic_energy_and_motion": "Cu 67%, O 20%"}, {"frequency_cm-1": 142, "symmetry": "Ag", "allowed_in": "Raman", "gruneisen_parameter": 0.9, "slope_cm-1_per_GPa": 1.7, "kinetic_energy_and_motion": "Zn 47%, As 34%, O 18%"}, {"frequency_cm-1": 147, "symmetry": "Au", "allowed_in": "infrared", "gruneisen_parameter": 1.0, "slope_cm-1_per_GPa": 1.8, "kinetic_energy_and_motion": "Zn 51%, O 28%"}, {"frequency_cm-1": 155, "symmetry": "Ag", "allowed_in": "Raman", "gruneisen_parameter": 0.0, "slope_cm-1_per_GPa": -0.1, "kinetic_energy_and_motion": "O 57%, Zn 31%"}, {"frequency_cm-1": 176, "symmetry": "Au", "allowed_in": "infrared", "gruneisen_parameter": 0.46, "slope_cm-1_per_GPa": 1.0, "kinetic_energy_and_motion": "O 48%, Zn 28%, Cu 21%"}, {"frequency_cm-1": 177, "symmetry": "Ag", "allowed_in": "Raman", "gruneisen_parameter": 1.17, "slope_cm-1_per_GPa": 2.6, "kinetic_energy_and_motion": "O 74%, As 17%; turns AsO₄ groups"}, {"frequency_cm-1": 178, "symmetry": "Au", "allowed_in": "infrared", "gruneisen_parameter": 0.52, "slope_cm-1_per_GPa": 1.2, "kinetic_energy_and_motion": "Zn 52%, O 21%"}, {"frequency_cm-1": 204, "symmetry": "Ag", "allowed_in": "Raman", "gruneisen_parameter": 0.84, "slope_cm-1_per_GPa": 2.2, "kinetic_energy_and_motion": "O 44%, As 28%, Zn 28%"}, {"frequency_cm-1": 210, "symmetry": "Au", "allowed_in": "infrared", "gruneisen_parameter": 1.61, "slope_cm-1_per_GPa": 4.3, "kinetic_energy_and_motion": "O 41%, Zn 35%, Cu 20%"}, {"frequency_cm-1": 234, "symmetry": "Au", "allowed_in": "infrared", "gruneisen_parameter": 1.07, "slope_cm-1_per_GPa": 3.2, "kinetic_energy_and_motion": "Cu 46%, O 39%"}, {"frequency_cm-1": 236, "symmetry": "Ag", "allowed_in": "Raman", "gruneisen_parameter": 1.12, "slope_cm-1_per_GPa": 3.4, "kinetic_energy_and_motion": "O 42%, Zn 41%, As 17%"}, {"frequency_cm-1": 239, "symmetry": "Au", "allowed_in": "infrared", "gruneisen_parameter": 0.54, "slope_cm-1_per_GPa": 1.7, "kinetic_energy_and_motion": "O 74%, Cu 19%"}, {"frequency_cm-1": 277, "symmetry": "Au", "allowed_in": "infrared", "gruneisen_parameter": -0.06, "slope_cm-1_per_GPa": -0.2, "kinetic_energy_and_motion": "O 78%; bends AsO₄ groups"}, {"frequency_cm-1": 280, "symmetry": "Ag", "allowed_in": "Raman", "gruneisen_parameter": 0.42, "slope_cm-1_per_GPa": 1.5, "kinetic_energy_and_motion": "As 44%, O 42%"}, {"frequency_cm-1": 309, "symmetry": "Au", "allowed_in": "infrared", "gruneisen_parameter": 0.21, "slope_cm-1_per_GPa": 0.8, "kinetic_energy_and_motion": "O 45%, As 32%; bends AsO₄ groups"}, {"frequency_cm-1": 336, "symmetry": "Au", "allowed_in": "infrared", "gruneisen_parameter": 0.45, "slope_cm-1_per_GPa": 1.9, "kinetic_energy_and_motion": "O 36%, As 35%, Cu 21%"}, {"frequency_cm-1": 342, "symmetry": "Ag", "allowed_in": "Raman", "gruneisen_parameter": 0.22, "slope_cm-1_per_GPa": 1.0, "kinetic_energy_and_motion": "O 81%, As 16%; bends AsO₄ groups"}, {"frequency_cm-1": 370, "symmetry": "Ag", "allowed_in": "Raman", "gruneisen_parameter": 0.41, "slope_cm-1_per_GPa": 1.9, "kinetic_energy_and_motion": "O 74%"}, {"frequency_cm-1": 398, "symmetry": "Ag", "allowed_in": "Raman", "gruneisen_parameter": 0.56, "slope_cm-1_per_GPa": 2.9, "kinetic_energy_and_motion": "O 98%; bends AsO₄ groups"}, {"frequency_cm-1": 427, "symmetry": "Au", "allowed_in": "infrared", "gruneisen_parameter": 0.92, "slope_cm-1_per_GPa": 5.0, "kinetic_energy_and_motion": "O 84%; stretches Zn–O"}, {"frequency_cm-1": 465, "symmetry": "Au", "allowed_in": "infrared", "gruneisen_parameter": 0.56, "slope_cm-1_per_GPa": 3.3, "kinetic_energy_and_motion": "O 87%; bends AsO₄ groups"}, {"frequency_cm-1": 466, "symmetry": "Ag", "allowed_in": "Raman", "gruneisen_parameter": 0.8, "slope_cm-1_per_GPa": 4.8, "kinetic_energy_and_motion": "O 89%; bends AsO₄ groups"}, {"frequency_cm-1": 506, "symmetry": "Au", "allowed_in": "infrared", "gruneisen_parameter": 0.74, "slope_cm-1_per_GPa": 4.8, "kinetic_energy_and_motion": "O 85%; bends AsO₄ groups"}, {"frequency_cm-1": 507, "symmetry": "Ag", "allowed_in": "Raman", "gruneisen_parameter": 0.69, "slope_cm-1_per_GPa": 4.5, "kinetic_energy_and_motion": "O 92%; bends AsO₄ groups"}, {"frequency_cm-1": 520, "symmetry": "Ag", "allowed_in": "Raman", "gruneisen_parameter": 0.83, "slope_cm-1_per_GPa": 5.6, "kinetic_energy_and_motion": "O 94%; bends AsO₄ groups"}, {"frequency_cm-1": 554, "symmetry": "Au", "allowed_in": "infrared", "gruneisen_parameter": 0.92, "slope_cm-1_per_GPa": 6.5, "kinetic_energy_and_motion": "O 85%; bends AsO₄ groups"}, {"frequency_cm-1": 755, "symmetry": "Ag", "allowed_in": "Raman", "gruneisen_parameter": 0.56, "slope_cm-1_per_GPa": 5.4, "kinetic_energy_and_motion": "O 84%, As 16%; stretches As–O antisymmetrically"}, {"frequency_cm-1": 759, "symmetry": "Au", "allowed_in": "infrared", "gruneisen_parameter": 0.59, "slope_cm-1_per_GPa": 5.7, "kinetic_energy_and_motion": "O 85%, As 15%; stretches As–O antisymmetrically"}, {"frequency_cm-1": 775, "symmetry": "Au", "allowed_in": "infrared", "gruneisen_parameter": 0.53, "slope_cm-1_per_GPa": 5.3, "kinetic_energy_and_motion": "O 82%, As 17%; stretches As–O antisymmetrically"}, {"frequency_cm-1": 787, "symmetry": "Ag", "allowed_in": "Raman", "gruneisen_parameter": 0.54, "slope_cm-1_per_GPa": 5.4, "kinetic_energy_and_motion": "O 90%; stretches As–O"}, {"frequency_cm-1": 803, "symmetry": "Au", "allowed_in": "infrared", "gruneisen_parameter": 0.57, "slope_cm-1_per_GPa": 5.8, "kinetic_energy_and_motion": "O 95%; stretches As–O"}, {"frequency_cm-1": 849, "symmetry": "Ag", "allowed_in": "Raman", "gruneisen_parameter": 0.42, "slope_cm-1_per_GPa": 4.6, "kinetic_energy_and_motion": "O 84%, As 16%; stretches As–O antisymmetrically"}, {"frequency_cm-1": 860, "symmetry": "Au", "allowed_in": "infrared", "gruneisen_parameter": 0.11, "slope_cm-1_per_GPa": 1.2, "kinetic_energy_and_motion": "O 84%, As 16%; stretches As–O antisymmetrically"}, {"frequency_cm-1": 871, "symmetry": "Ag", "allowed_in": "Raman", "gruneisen_parameter": 0.27, "slope_cm-1_per_GPa": 3.1, "kinetic_energy_and_motion": "O 89%; stretches As–O"}], "bulk_modulus_GPa": 78, "percent_change_of_axes_for_1_percent_of_volume": {"a": 0.2, "b": 0.35, "c": 0.38}}, "structure": {"cell": {"a": 5.072, "b": 5.303, "c": 6.69, "alpha": 69.7, "beta": 86.91, "gamma": 67.95}, "sites": [["Cu", "1a", 0, 0, 0], ["Zn", "2i", 0.2707, 0.2364, 0.3132], ["As", "2i", 0.3639, 0.3602, 0.7752], ["O", "2i", 0.1319, 0.6985, 0.6521], ["O", "2i", 0.2329, 0.2073, 0.0068], ["O", "2i", 0.3164, 0.6284, 0.1666], ["O", "2i", 0.4096, 0.1543, 0.6215]], "relaxed_in": "r²SCAN", "starting_structure": "a measured one from the Crystallography Open Database"}, "ground_state": {"method": "r²SCAN", "program": "dft", "energy_above_hull_meV_per_atom": 0, "magnetic_order": "antiferromagnetic"}, "notes_on_the_results": {"notes": ["A separate calculation of its harmonic spectrum, by frozen waves, found no imaginary mode at its own wavevectors.", "The remaining notes are on the crystal's structure and ground state.", "Without a U, the gap in r²SCAN of a compound with moments on an open d shell can be several times too narrow."]}, "run_times": {"this_property": ["r²SCAN relaxation in a fixed cell, 11 runs (26 atoms, 144 k-points, spin-polarised): from 33 s (3 steps) to 66 s (5 steps) on 16 vCPUs (AMD EPYC), summing to 9.5 min.", "r²SCAN finite-difference Γ-point phonons with their ground state, 3 runs (26 atoms, 60 k-points, spin-polarised): 9.5 to 10 min each on 16 vCPUs (AMD EPYC), summing to 29 min.", "Together these used 10 vCPU-hours."]}}